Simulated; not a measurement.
{"formula": "MgCrPuO6", "space_group": "P-31c", "property": "relaxed structure and formation energy", "method": {"name": "r²SCAN+U (U = 1 eV on Cr and 1 eV on Pu)", "program": "dft", "known_error": "On 18 oxides and halides of Np and Pu in our tests, each left out of the fit of its elements' energies, it missed measured formation enthalpies by 0.04 eV per atom on average, but, partly against estimated enthalpies, it put some halides 0.05 to 0.27 too low."}, "notes": ["A learned potential took the relaxation's first steps, and DFT finished it. No distortion of lower symmetry was looked for, except any that an order of spins or orbitals brings, so the crystal may be unstable against one.", "The values with spin–orbit coupling rest on a further run, with no atom moved and the spins started along c. All the others leave it out.", "The hull is built from a list of measured and predicted phases of these elements, in the same method. Most of those were relaxed by a learned potential and then loosely by DFT, which in a few left the potential's cell as it was.", "The energies of the metals with a U, and of O₂, F₂ and Cl₂, each have a shift that is fitted to measured formation enthalpies.", "The density takes Pu's mass number as 244.", "Through its 6 O, Mg shares edges with 3 Cr, and corners with 6 Pu. Through its 6 O, Cr shares edges with 3 Mg, and corners with 6 Pu. Through its 6 O, Pu shares corners with 6 Mg and 6 Cr.", "The formation energy is relative to hcp Mg, Cr's fitted energy, Pu's fitted energy and O₂'s fitted energy.", "Our list of phases has no other structure of this formula, so none was compared.", "The moments on plutonium are the spins alone, without the orbital moment, which opposes the spin and is usually as large or larger. The real moments on plutonium, and their order, may be quite different, or they may vanish.", "Plutonium has no stable isotope, so this crystal is radioactive.", "The formation energy isn't corrected for spin–orbit coupling.", "In our tests on oxides, the gap in r²SCAN with a U missed measured ones by 0.5 eV on average, and was about as often too wide as too narrow.", "r²SCAN+U can choose the wrong magnetic order, or give one to a crystal that really has none."], "caution": "Some of these results are doubtful; see the notes after them.", "structure": {"cell": {"a": 5.033, "c": 9.017}, "sites": [["Mg", "2c", "1/3", "2/3", 0.25], ["Cr", "2d", "2/3", "1/3", 0.25], ["Pu", "2b", 0, 0, 0], ["O", "12i", 0.0178, 0.3432, 0.63]], "relaxed_in": "r²SCAN+U (U = 1 eV on Cr and 1 eV on Pu)", "before_relaxation": {"source": "a calculated one from the Alexandria database", "space_group": "P-31c", "cell": {"a": 5.109, "c": 9.1}, "sites": [["Mg", "2c", "1/3", "2/3", 0.25], ["Cr", "2d", "2/3", "1/3", 0.25], ["Pu", "2b", 0, 0, 0], ["O", "12i", 0.0141, 0.335, 0.6282]]}}, "values": {"formation_energy_eV_per_atom": -2.42, "energy_above_hull_meV_per_atom": 254, "band_gap_eV": 0.14, "gap_is_direct": true, "least_direct_gap_eV": 0.14, "density_g_per_cm3": 6.99, "volume_Å3_per_atom": 10.99, "magnetic_order": "ferromagnetic", "kind_of_order_is_decided_in_this_method": true, "net_moment_μB_per_formula_unit": 4.0, "band_gap_with_spin_orbit_eV": 0.15, "dimensions_of_bonding": 3, "is_polar": false, "nearest_neighbours_Å": {"Cr–O": 1.94, "Mg–O": 2.05, "Pu–O": 2.05}, "neighbours": {"Mg": "6 O at 2.05 Å [MgO₆ octahedron, angles 84 to 95°]", "Cr": "6 O at 1.94 Å [CrO₆ octahedron]", "Pu": "6 O at 2.05 Å [PuO₆ octahedron]", "O": "1 Cr at 1.94 Å, 1 Pu at 2.05 Å and 1 Mg at 2.05 Å"}, "shortest_distances_of_other_pairs_Å": {"Mg–Cr": 2.91, "Mg–Pu": 3.68, "Cr–Pu": 3.68}, "lowest_mixture_of_other_formulas": [{"formula": "MgCrO4", "space_group": "Cmcm", "share_of_atoms": 0.667, "formation_energy_eV_per_atom": -2.205, "structure_is_from": "the Materials Project"}, {"formula": "PuO2", "space_group": "Fm-3m", "share_of_atoms": 0.333, "formation_energy_eV_per_atom": -3.613, "structure_is_from": "the Materials Project"}], "energy_above_that_mixture_meV_per_atom": 254}, "notes_on_the_results": {"notes": ["Occupations of the d and f shells' natural orbitals, out of 1 for each spin, with U = 1 eV on Cr and 1 eV on Pu: Cr, majority 0.90 × 2, 0.87, 0.35 × 2 and minority 0.28 × 2, 0.11 × 3; Pu, majority 0.99, 0.54 × 3, 0.43 × 2, 0.20 and minority 0.26 × 2, 0.25, 0.12 × 2, 0.11, 0.01. These 5f orbitals are found without spin–orbit coupling, which would mix them, so the real states are combinations of them.", "The electrons with a U may settle in several states, and this is the lowest that a search found in this cell.", "The band gap is direct, at M. Both edges of the gap belong to the majority spin.", "Spin–orbit coupling changes the gap by at most a third, and on average narrows the direct gaps by under a third of the least one, so the bands are taken not to be inverted by it."]}, "run_times": {"relaxation_and_ground_state": ["The learned potential PET-OMat, first guess at the structure, which DFT may not use (18 atoms): 8 s on 4 vCPUs (AMD EPYC).", "r²SCAN+U single point, 15 runs (18 atoms): from 5 s (75 k-points, light settings) to 24 s (75 k-points, spin-polarised, light settings) on 4 vCPUs (AMD EPYC), summing to 3.7 min.", "r²SCAN+U single point, 7 runs (spin-polarised): from 29 s (36 atoms, 54 k-points, light settings) to 2.0 min (72 atoms, 24 k-points, light settings) on 16 vCPUs, summing to 5.7 min.", "r²SCAN+U search for the lowest filling of the orbitals, 2 runs (18 atoms, 18 k-points, spin-polarised, light settings): 11 to 74 s each on 4 vCPUs (AMD EPYC).", "r²SCAN+U relaxation, 4 runs (spin-polarised): from 71 s (18 atoms, 144 k-points, 6 steps) to 10 min (36 atoms, 54 k-points, 7 steps) on 16 vCPUs (Intel Xeon), summing to 18 min.", "r²SCAN+U single point with band energies, 2 runs (18 atoms, 256 k-points, spin-polarised): 17 s (bands at 18 k-points) and 35 s (bands at 74 k-points) on 16 vCPUs.", "r²SCAN+U single point with band energies (18 atoms, 75 k-points, bands at 16 k-points, spin-polarised): 21 s on 4 vCPUs (AMD EPYC).", "r²SCAN+U+SOC single point with band energies, 2 runs (18 atoms, 75 k-points): 40 s (bands at 16 k-points) and 3.7 min (with a search for the band edges over many further k-points) on 16 vCPUs.", "Together these used 8.1 vCPU-hours."]}}